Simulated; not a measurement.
{"fragment": "CNH", "formula": "CHN", "face": "IrAl(110)", "about": "Part of a network of reactions for the thermal atomic layer deposition of IrAl on itself. The slab was cut from the crystal at rev-vdW-DF2's lattice (a = 3.006 Å), and is 6.5 Å thick, with its lowest 50% of atoms held and Al and Ir outermost. In rev-vdW-DF2 it had the lowest surface energy, by only 1 to 3%, of 8 endings of 5 low-index faces that aren't polar, each in its smallest cell, at chemical potentials midway between those of the film's equilibria with its two neighbouring solids. In rev-vdW-DF2's tests of this slab with Cl, CO and an adatom, a finer k-mesh than the energies' moved an energy of adsorption by up to 0.04 eV (2.2%), a wider cell (where the site was the same) by 0.02 eV (1.0%), and more held layers by 0.08 eV (4.1%), where the percentages are of those energies' mean size.", "method": "Plane-wave PAW DFT. rev-vdW-DF2 made the structures and vibrations, from starts that learned potentials proposed, and r²SCAN+rVV10, optB88-vdW and RPBE are single points on those structures. optB88-vdW is close kin to rev-vdW-DF2, so their agreement shows little, and RPBE has no dispersion, so it binds large fragments too weakly. A star marks what is adsorbed. Each fragment is alone in its cell on a clean face, where a film that grows is crowded and rough. Energies are electronic, with no zero-point energy unless they say so. The slab is Al32Ir32, with its lowest 32 atoms held, in a cell of 1.02 nm² by 22.5 Å, with a dipole correction. Its k-mesh is 2×2 shifted for structures and 3×3 for energies, which are extrapolated from a Gaussian smearing of 0.2 eV. Each energy had a search for lower electronic states. rev-vdW-DF2's also tested for a magnet, and the other methods have spin only where it found one. Free molecules and solids were relaxed in rev-vdW-DF2 too, in cells and meshes of their own, and each method has one cutoff for them and the slab. Atoms count as bonded within 1.22 times the sum of their covalent radii plus 0.1 Å, and hollows of different stacking aren't told apart. Wavenumbers are with the slab held still, so by the reduced mass the stretch of a bond to one of its atoms is too low, by up to about half where that atom is much the lighter.", "search": "The learned potential PET-MAD relaxed 40 starts, which were made by docking it at random sites. It then tried 16 changes to the lowest. Another learned potential relaxed 96 more starts. DFT relaxed 3 of the proposed structures.", "known_errors": ["Against 9 binding energies of H, O and small molecules on Ru, Rh and Ir, derived from measurements, the mean absolute error was 0.33 eV (29% of the mean size) in rev-vdW-DF2, 0.49 (43%) in r²SCAN+rVV10, 0.33 (29%) in optB88-vdW and 0.29 (25%) in RPBE. In rev-vdW-DF2, all of them were too strong. RPBE's error is mostly that of NH₃ and two alkanes, which it binds too weakly or not at all. In rev-vdW-DF2, 7 differences between them of over 0.2 eV (0.61 on average) were 25% off, and 100% had the right sign. So rev-vdW-DF2 missed our pass mark (0.2 eV and 25%, with differences under 50% off and 85% right in sign). Trends between faces are barely tested. No measured case had a halogen, a precursor or a large ligand, or was on Mo or a compound.", "A random 75 early fragments were searched again, about three times as hard and from another seed. In rev-vdW-DF2 that found a state over 0.1 eV lower (3% of a mean formation energy) in 6 of them, by at most 0.8 eV. The larger ones among them had had about 50 to 65 starts on PET-MAD, where later ones have 112."], "first_starts_that_became_something_else_on_PET-MAD": {"CN* + H*": 1}, "formation_energy_eV": {"reaction": "CH4(g) + NH3(g) → CNH* + 3 H2(g)", "rev-vdW-DF2": 1.5, "r²SCAN+rVV10": 1.65, "optB88-vdW": 1.48, "RPBE": 1.91, "range": "0.43 eV, 26% of their mean size (0.17 eV without RPBE)", "signs": "agree"}, "in_rev-vdW-DF2": {"bonded": "C to 1 Ir", "bonds_to_the_slab_Å": {"C1–Ir(s)": [1.88]}, "own_bonds_Å": {"C1–N2": 1.2, "N2–H3": 1.01}, "bader_charge_e": -0.12, "bader_charges_e": {"C1": 0.73, "N2": -1.33, "H3": 0.47}, "work_function_eV": {"clean": 5.22, "with_it": 4.58}, "d_band_centre_of_the_bonded_atoms_when_clean_eV": -1.69, "largest_move_of_a_slab_atom_Å": 0.21, "wavenumbers_cm-1": "58 67 212 384 418 456 552 1945 3589", "poses_and_their_eV_above_it_on_the_structures_mesh": [["C to 1 Ir", 0.0], ["C to 2 Ir", 0.41]], "structure_Å": "C1 0.00 0.00 1.84; N2 0.08 -0.06 3.03; H3 -0.41 0.29 3.84; Ir(s) 0.01 -0.01 -0.04"}, "run_times": ["a search for a fragment's poses with the learned potential PET-MAD (67 atoms): 145 s on 16 vCPUs (AMD EPYC).", "relaxations with a learned potential, and not DFT (67 atoms): 11 s on one shared H100.", "rev-vdW-DF2 relaxation of a slab, 4 runs (64 to 67 atoms): 18 to 288 s each on 16 vCPUs (AMD EPYC, Intel Xeon).", "rev-vdW-DF2 single point on a slab, with a search for lower electronic states, 3 runs (64 to 67 atoms): 18 to 173 s each on 16 vCPUs (AMD EPYC).", "r²SCAN+rVV10 single point on a slab, with a search for lower electronic states, 2 runs (64 to 67 atoms): 67 to 312 s each on 16 vCPUs (AMD EPYC, Intel Xeon).", "optB88-vdW single point on a slab, with a search for lower electronic states, 2 runs (64 to 67 atoms): 24 to 27 s each on 16 vCPUs (AMD EPYC).", "RPBE single point on a slab, with a search for lower electronic states, 2 runs (64 to 67 atoms): 18 to 20 s each on 16 vCPUs (AMD EPYC).", "rev-vdW-DF2 force constants of an adsorbate by finite differences in the DFT code (67 atoms): 160 s on 16 vCPUs (AMD EPYC)."]}